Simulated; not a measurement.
{"formula": "C6H21Cl3N2", "space_group": "P2_1", "property": "band gap under pressure", "method": {"name": "r²SCAN+rVV10, from cells of slightly less and more volume with the shape and atoms relaxed, at 0 K", "program": "dft", "known_error": "In our tests of r²SCAN on nine mostly stiff crystals without moments, the gap's dE/d ln V was on average 1.0 eV from the measured one and its dE/dP 7 meV per GPa, though a soft crystal's error per GPa can be many times that."}, "notes": ["Its molecules, chains or layers are only weakly bound to one another, so the modulus, and any slope per GPa, is rough.", "The remaining notes are on the crystal's structure and ground state.", "In a crystal of molecules, the gap in r²SCAN+rVV10 was typically 35 to 45% narrower than by G₀W₀ in our tests."], "caution": "Some of these results are doubtful; see the notes after them.", "structure": {"cell": {"a": 5.319, "b": 10.13, "c": 11.111, "beta": 91.29}, "sites": [["C", "2a", 0.1127, 0, 0.4559], ["C", "2a", 0.1081, 0.6603, 0.8393], ["C", "2a", 0.155, 0.1358, 0.6377], ["C", "2a", 0.1716, 0.8931, 0.8951], ["C", "2a", 0.1954, 0.2723, 0.0325], ["C", "2a", 0.2231, 0.6523, 0.4922], ["H", "2a", 0.0215, 0.4426, 0.598], ["H", "2a", 0.0365, 0.0887, 0.186], ["H", "2a", 0.0505, 0.1744, 0.7131], ["H", "2a", 0.0723, 0.9868, 0.9007], ["H", "2a", 0.0915, 0.2402, 0.9521], ["H", "2a", 0.1219, 0.3147, 0.2085], ["H", "2a", 0.1139, 0.4894, 0.3969], ["H", "2a", 0.1355, 0.7259, 0.549], ["H", "2a", 0.1953, 0.0775, 0.4017], ["H", "2a", 0.2128, 0.6268, 0.9189], ["H", "2a", 0.2357, 0.6765, 0.7655], ["H", "2a", 0.2602, 0.9371, 0.4939], ["H", "2a", 0.2393, 0.2156, 0.5867], ["H", "2a", 0.2849, 0.3671, 0.0167], ["H", "2a", 0.2655, 0.8703, 0.9808], ["H", "2a", 0.3002, 0.0678, 0.6697], ["H", "2a", 0.3079, 0.8961, 0.8235], ["H", "2a", 0.3158, 0.6993, 0.4171], ["H", "2a", 0.335, 0.1985, 0.0585], ["H", "2a", 0.3564, 0.5935, 0.545], ["H", "2a", 0.4239, 0.7805, 0.1913], ["N", "2a", 0.0157, 0.2876, 0.1318], ["N", "2a", 0.0225, 0.564, 0.444], ["Cl", "2a", 0.3443, 0.3298, 0.3597], ["Cl", "2a", 0.35, 0.6297, 0.1482], ["Cl", "2a", 0.4896, 0.916, 0.2304]], "relaxed_in": "r²SCAN+rVV10", "starting_structure": "a measured one from the Crystallography Open Database"}, "values": {"gap_slope_with_pressure_meV_per_GPa": 184, "gap_slope_with_log_volume_eV": -2.14, "least_direct_gap_slope_with_log_volume_eV": -2.2, "hydrostatic_bulk_modulus_GPa": 11.6}, "ground_state": {"method": "r²SCAN+rVV10", "program": "dft", "energy_above_hull_meV_per_atom": 89, "band_gap_eV": 6.09, "magnetic_order": "none"}, "notes_on_the_results": {"notes": ["With 2% less and more volume (steps of 0.02 in ln V), and the shape and atoms relaxed, the pressure changes by +0.25 and −0.22 GPa, which is a bulk modulus of 11.6 GPa. Each 1% of volume changes a by 0.18%, b by 0.41% and c by 0.41%, and the angles too.", "The r²SCAN+rVV10 gap changes by +42 meV when squeezed and by −44 meV when stretched, so dE/d ln V is −2.14 eV and dE/dP is 184.2 meV per GPa.", "The least direct gap changes by +43 meV when squeezed and by −45 meV when stretched, so its dE/d ln V is −2.20 eV and its dE/dP is 189.1 meV per GPa.", "Its elastic constants didn't settle whether the structure is mechanically stable, and these results are for it with its symmetry kept.", "The remaining notes are on the crystal's structure and ground state.", "Its volume ends 5% smaller than in the measured structure from which it began. The calculation leaves out thermal and zero-point expansion."]}, "run_times": {"this_property": ["r²SCAN+rVV10 relaxation in a fixed cell, 9 runs (64 atoms, 72 k-points): from 16 s (1 step) to 2.3 min (6 steps) on 16 vCPUs, summing to 10 min.", "r²SCAN+rVV10 single point with band energies, 3 runs (64 atoms, 16 k-points, bands at 73 k-points): 17 to 95 s each on 16 vCPUs, summing to 2.7 min.", "Together these used 3.5 vCPU-hours."]}}